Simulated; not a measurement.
{"formula": "Na2UGeO6", "space_group": "P4_2/m", "property": "orbital make-up of the electronic states", "method": {"name": "r²SCAN, with Löwdin's projections of the states", "program": "our DFT code", "known_error": "In our tests on 61 crystals, our DFT code and VASP agreed within 0.05 eV on a centre and 1 point on a share nine times in ten, but another choice of orbitals often changes a share by 10 to 60% of itself, and typically moves a centre by 0.1 eV, or by 0.3 for an early metal's d and 0.7 for a metal's p."}, "notes": ["Our DFT code projects the states on free atoms' orbitals, made orthogonal by Löwdin's method, and our own script averages over energy, so counts and shares are approximate.", "A shell's centre is the mean energy of the middle 80% of its filled states, over all its element's atoms, and its marks are the means around their 10% and 90% points. Its count includes its share of the bonds, so a formally empty shell has one too.", "What a shell has below the lowest energy that is counted, as in the 2s bands of N, O and F, is left out, so its count can be short.", "Energies are from the valence-band top, and states are counted down to −12 eV, or −17 for Ge 4s. A shell may have gaps between its marks, so its centre is a mean and needn't be a level. Weight in a distant band can pull a mark far out, and the centre too.", "In reality the 5f states of U are much changed by spin–orbit coupling and by correlation, which are left out, so their figures are only a rough guide.", "The shares of the highest filled and the lowest empty state are means over any states that are degenerate with them. Those within 0.3 eV can differ, since a flatter band nearby can outweigh that state.", "The rest of the states lies in shells that aren't named, such as most elements' outer s, or in no orbital, as between the atoms. Most metals' empty p shells aren't projected on, so their neighbours' counts and shares take in part of that weight.", "The d shell of U is wide enough to take in part of the neighbours' states, so its weight in the filled states can be too high.", "The remaining notes are on the crystal's structure and ground state.", "Where empty 5f levels set the gap, that in r²SCAN can be far narrower than a hybrid functional's, and we haven't tested it against measurement.", "With spin–orbit coupling a gap in r²SCAN is usually too narrow, so it needn't be nearer the real one than the gap without."], "values": {"filled_shells": {"U 6d": {"electrons_per_atom": 1.7, "centre_eV": -3.04, "lower_mark_eV": -4.5, "upper_mark_eV": -1.6}, "U 5f": {"electrons_per_atom": 2.5, "centre_eV": -1.58, "lower_mark_eV": -3.1, "upper_mark_eV": -0.3}, "Ge 4s": {"electrons_per_atom": 0.6, "centre_eV": -6.35, "lower_mark_eV": -11.5, "upper_mark_eV": -5.3}, "Ge 4p": {"electrons_per_atom": 1.0, "centre_eV": -3.38, "lower_mark_eV": -4.1, "upper_mark_eV": -1.7}, "O 2p": {"electrons_per_atom": 4.8, "centre_eV": -1.91, "lower_mark_eV": -4.1, "upper_mark_eV": -0.4}}, "shares_within_0.3_eV_of_the_valence_band_top_percent": {"O 2p": 84, "U 5f": 10, "the rest": 6}, "shares_within_0.3_eV_of_the_conduction_band_bottom_percent": {"U 5f": 98, "O 2p": 1}, "shares_of_the_highest_filled_state_percent": {"O 2p": 87, "U 5f": 7, "the rest": 6}, "shares_of_the_lowest_empty_state_percent": {"U 5f": 99}}, "structure": {"cell": {"a": 5.394, "c": 9.616}, "sites": [["Na", "2c", 0, 0.5, 0], ["Na", "2e", 0, 0, 0.25], ["U", "2d", 0, 0.5, 0.5], ["Ge", "2f", 0.5, 0.5, 0.25], ["O", "4j", 0.2002, 0.1595, 0], ["O", "8k", 0.2698, 0.341, 0.345]], "relaxed_in": "r²SCAN", "starting_structure": "a calculated one from the Open Quantum Materials Database"}, "ground_state": {"method": "r²SCAN", "program": "our DFT code", "energy_above_hull_meV_per_atom": 0, "magnetic_order": "none"}, "run_times": {"this_property": ["Our DFT code, r²SCAN single point with density of states (20 atoms, 75 k-points, 726-point k-mesh for the density of states): 22 s on 16 vCPUs (AMD EPYC)."]}}